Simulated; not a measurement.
{"material": "amorphous Al₀.₇Zn₀.₃O₁.₃₅ on 4H-SiC", "family": "amorphous insulators on GaN and silicon carbide", "design": {"channel": "4H-SiC", "host": "Al", "guest": "Zn", "share": 0.3, "nitrogen": 0}, "what": "one cell of amorphous Al₀.₇Zn₀.₃O₁.₃₅", "formula": "Al38Zn16O73", "method": "Quenched from the melt with the learned potential PET-MAD, which also gave the vibrations, and relaxed with its cell in r²SCAN (our DFT code). The gap with vibrations is from one snapshot, so its difference from the gap at rest is noisy. A gap is at Γ. It passes over one filled level for every 20 anions, and up to as many empty ones that are spread over fewer than ten atoms. Our DFT code is version 0.2.0, and VASP is version 6.6.1, in our patched build r10. PET-MAD gives forces in two ways, as the gradient of its energy and by a quicker direct prediction, which needn't agree with it. This cell was quenched with the gradient, and the glasses in the method's own check against measurements with the direct forces. The optical permittivity is from r²SCAN in VASP.", "check_against_measurements": {"summary": "Barriers for holes were compared with 18 photoemission values from three groups, mostly of simple oxides on GaN. A change of insulator within one group's values was 0.63 eV off, against 1.03 eV for predicting no change, but among the metal oxides alone it was hardly better than predicting no change. Barriers for electrons failed the same check (1.6 eV off, no better than no change), and oxynitrides, the interface's own dipole and the other properties are unchecked.", "properties": {"barrier for holes": {"bar": "missed, with an error in a change of 0.63 eV, where 0.5 was allowed and predicting no change gives 1.03", "least_change_taken_as_resolved": "0.65 eV"}}, "failed": {"barrier for electrons": "an error in a change of 1.63 eV, against a bar of 0.50 and 1.60 for predicting no change"}}, "known_limit": "Against 12 measured cases on GaN and SiC, ten of this method's conduction edges were within about 0.8 eV, as often high as low. MgO's was about 3 eV too low, and that of an oxide of Al and Ti 1.5 eV too high. So a change in the barrier for electrons between insulators was no better than predicting none.", "caveats": ["By our own rule, a cell is partly crystallised if its cations' strongest Bragg peak is over half a perfect crystal's. Glassy ones have 0.15 to 0.4 of it, and some lie between.", "The hybrid's gaps of these glasses can miss those of real films by about 2 eV either way. Silica's is 9.9 eV against a measured 8.9 (Afanas'ev and Stesmans, 2000), and MgO's barriers on GaN are 2.3 eV for holes and 0.1 for electrons, against a measured 1.2 and 2.8 (Supardan and colleagues, 2019)."], "quench_ps": 13.8, "partly_crystallised": false, "density_g_cm3": 3.663, "optical_permittivity_zz": 2.909, "gap_ev": {"r2scan": 3.556, "hse06": 4.743, "dielectric_dependent_pbe0": 6.43, "dielectric_dependent_pbe0_with_vibrations": 6.069}, "cations": {"Al": {"anions_around": 4.421, "median_bond_angstrom": 1.789}, "Zn": {"anions_around": 3.938, "median_bond_angstrom": 1.976}}, "largest_force_left_ev_angstrom": 0.024, "structure_from_learned_potential": {"lattice_angstrom": [[11.364, 0.0, 0.0], [0.0, 11.364, 0.0], [0.0, 0.0, 11.364]], "sites_fractional": [["Zn", 0.6273, 0.5388, 0.5584], ["O", 0.7704, 0.4494, 0.2312], ["Zn", 0.6469, 0.9394, 0.5191], ["O", 0.5985, 0.41, 0.4459], ["Al", 0.5569, 0.4881, 0.8807], ["Zn", 0.6199, 0.1489, 0.9649], ["Zn", 0.881, 0.2429, 0.0488], ["Al", 0.3878, 0.4895, 0.1369], ["Al", 0.7277, 0.6746, 0.794], ["O", 0.1931, 0.1973, 0.058], ["O", 0.7815, 0.8145, 0.7991], ["O", 0.0534, 0.7837, 0.8006], ["Al", 0.9706, 0.8955, 0.8777], ["Al", 0.4417, 0.6783, 0.9051], ["O", 0.4535, 0.1712, 0.0356], ["Al", 0.7312, 0.961, 0.8052], ["O", 0.0127, 0.8237, 0.5142], ["Zn", 0.8542, 0.6972, 0.0236], ["O", 0.8849, 0.4109, 0.7676], ["Al", 0.1494, 0.633, 0.0422], ["O", 0.2332, 0.9359, 0.4105], ["O", 0.1061, 0.3852, 0.743], ["O", 0.085, 0.4377, 0.2275], ["Al", 0.7823, 0.5379, 0.3629], ["O", 0.525, 0.4105, 0.1925], ["O", 0.0016, 0.564, 0.614], ["Al", 0.6653, 0.3842, 0.1335], ["O", 0.1139, 0.5016, 0.9517], ["O", 0.9912, 0.2358, 0.1747], ["O", 0.522, 0.8338, 0.4937], ["O", 0.4595, 0.8036, 0.9994], ["Al", 0.2417, 0.3143, 0.455], ["Al", 0.3294, 0.2622, 0.011], ["O", 0.1628, 0.7947, 0.0764], ["O", 0.882, 0.0042, 0.8146], ["O", 0.6622, 0.6354, 0.3931], ["Al", 0.1415, 0.4817, 0.6261], ["Al", 0.1475, 0.2991, 0.1833], ["O", 0.5126, 0.0685, 0.4966], ["O", 0.2222, 0.5879, 0.7129], ["O", 0.8977, 0.4059, 0.9923], ["O", 0.7527, 0.602, 0.6568], ["Al", 0.4816, 0.4075, 0.3456], ["O", 0.0018, 0.0567, 0.4249], ["Zn", 0.2066, 0.2581, 0.7256], ["Zn", 0.9357, 0.4731, 0.1499], ["O", 0.6362, 0.9914, 0.6859], ["O", 0.7317, 0.186, 0.8322], ["Al", 0.12, 0.1368, 0.9389], ["O", 0.1982, 0.2069, 0.5592], ["Al", 0.5196, 0.6942, 0.4187], ["O", 0.5922, 0.6439, 0.8616], ["Al", 0.0155, 0.4002, 0.8725], ["O", 0.3034, 0.4164, 0.5982], ["Al", 0.7178, 0.3046, 0.433], ["Al", 0.2262, 0.7406, 0.7766], ["O", 0.4401, 0.5322, 0.9874], ["O", 0.8018, 0.983, 0.4905], ["O", 0.8429, 0.2112, 0.3806], ["O", 0.4078, 0.7475, 0.3209], ["O", 0.269, 0.679, 0.9251], ["O", 0.3036, 0.9702, 0.0864], ["O", 0.3936, 0.2931, 0.4075], ["Al", 0.9489, 0.1241, 0.2747], ["Al", 0.2482, 0.9934, 0.7466], ["O", 0.5194, 0.2155, 0.7075], ["O", 0.951, 0.1656, 0.6221], ["Al", 0.7847, 0.4475, 0.8885], ["Zn", 0.2054, 0.0645, 0.3003], ["O", 0.6438, 0.9779, 0.9331], ["O", 0.711, 0.2357, 0.0928], ["O", 0.8087, 0.4389, 0.4911], ["Zn", 0.2666, 0.4876, 0.8753], ["Zn", 0.9937, 0.7258, 0.6554], ["O", 0.2738, 0.6049, 0.1395], ["Al", 0.072, 0.5163, 0.3596], ["Al", 0.0825, 0.9249, 0.091], ["Al", 0.3743, 0.5728, 0.6591], ["O", 0.2155, 0.1231, 0.8195], ["O", 0.074, 0.9935, 0.9524], ["O", 0.4668, 0.6076, 0.5387], ["O", 0.6619, 0.4432, 0.9913], ["Zn", 0.0098, 0.7133, 0.265], ["O", 0.401, 0.7105, 0.7529], ["O", 0.9299, 0.5816, 0.3495], ["Al", 0.5954, 0.8784, 0.043], ["Al", 0.5096, 0.0737, 0.6509], ["O", 0.131, 0.4311, 0.4723], ["Al", 0.4224, 0.0513, 0.1332], ["Al", 0.9248, 0.9133, 0.4263], ["O", 0.9003, 0.8381, 0.2932], ["O", 0.1838, 0.2349, 0.323], ["O", 0.2982, 0.3645, 0.1239], ["Zn", 0.8992, 0.1702, 0.7842], ["O", 0.5629, 0.9865, 0.1518], ["O", 0.9328, 0.864, 0.0401], ["O", 0.3872, 0.9929, 0.6839], ["O", 0.261, 0.8813, 0.8494], ["O", 0.3931, 0.0739, 0.2865], ["O", 0.3817, 0.5192, 0.31], ["O", 0.8277, 0.0403, 0.207], ["O", 0.3217, 0.3247, 0.8698], ["O", 0.9949, 0.6365, 0.1086], ["Al", 0.0789, 0.1119, 0.5564], ["Al", 0.8654, 0.4921, 0.6316], ["Al", 0.2947, 0.6463, 0.2873], ["O", 0.0061, 0.2355, 0.9025], ["Al", 0.4755, 0.1635, 0.3847], ["O", 0.7202, 0.8037, 0.1026], ["O", 0.1361, 0.9919, 0.6346], ["O", 0.6124, 0.2166, 0.3337], ["O", 0.2435, 0.7903, 0.6215], ["O", 0.7244, 0.2274, 0.5762], ["O", 0.4492, 0.4887, 0.7648], ["O", 0.6601, 0.4099, 0.7799], ["Al", 0.8336, 0.8927, 0.1622], ["Al", 0.8422, 0.1346, 0.5171], ["O", 0.1532, 0.6527, 0.3475], ["Zn", 0.3978, 0.9124, 0.3799], ["Al", 0.298, 0.8434, 0.9987], ["Zn", 0.4191, 0.8293, 0.6344], ["Al", 0.1602, 0.8757, 0.5298], ["Al", 0.6667, 0.2663, 0.7189], ["Zn", 0.4074, 0.3355, 0.7111], ["Zn", 0.6758, 0.1134, 0.2152], ["O", 0.8205, 0.601, 0.8928], ["O", 0.0644, 0.0149, 0.212]]}, "structure_after_r2scan": {"lattice_angstrom": [[11.193, -0.036, -0.056], [-0.036, 11.803, -0.286], [-0.056, -0.286, 11.123]], "sites_fractional": [["Zn", 0.6206, 0.5275, 0.5566], ["O", 0.7719, 0.4481, 0.2261], ["Zn", 0.689, 0.8873, 0.5707], ["O", 0.6014, 0.4046, 0.4406], ["Al", 0.5512, 0.4876, 0.8835], ["Zn", 0.6181, 0.1449, 0.9623], ["Zn", 0.8751, 0.256, 0.047], ["Al", 0.3819, 0.4915, 0.1408], ["Al", 0.7149, 0.6717, 0.7833], ["O", 0.1961, 0.1959, 0.0618], ["O", 0.7213, 0.8109, 0.7397], ["O", 0.0547, 0.7861, 0.7905], ["Al", 0.983, 0.8956, 0.8824], ["Al", 0.4392, 0.6739, 0.9087], ["O", 0.4499, 0.1658, 0.0258], ["Al", 0.7213, 0.9516, 0.8029], ["O", 0.0198, 0.8271, 0.5053], ["Zn", 0.8622, 0.6974, 0.0197], ["O", 0.8839, 0.415, 0.7629], ["Al", 0.1503, 0.6408, 0.0426], ["O", 0.2438, 0.9378, 0.4071], ["O", 0.1123, 0.3876, 0.7425], ["O", 0.0806, 0.4352, 0.2269], ["Al", 0.7822, 0.5309, 0.3639], ["O", 0.5193, 0.4053, 0.1896], ["O", 0.9986, 0.563, 0.6141], ["Al", 0.6618, 0.3828, 0.1305], ["O", 0.1164, 0.5084, 0.9475], ["O", 0.989, 0.2316, 0.1693], ["O", 0.5405, 0.8258, 0.5152], ["O", 0.4593, 0.8026, 0.0023], ["Al", 0.2377, 0.3179, 0.4619], ["Al", 0.33, 0.2614, 0.0111], ["O", 0.1625, 0.8019, 0.0771], ["O", 0.8758, 0.9822, 0.814], ["O", 0.6635, 0.627, 0.3976], ["Al", 0.1387, 0.4826, 0.6271], ["Al", 0.1423, 0.2985, 0.1867], ["O", 0.4842, 0.0621, 0.4834], ["O", 0.2168, 0.5992, 0.6968], ["O", 0.8975, 0.4122, 0.9876], ["O", 0.748, 0.5889, 0.652], ["Al", 0.4765, 0.4075, 0.3451], ["O", 0.0057, 0.0555, 0.4271], ["Zn", 0.2052, 0.2549, 0.7375], ["Zn", 0.9363, 0.4839, 0.1475], ["O", 0.6473, 0.0164, 0.6838], ["O", 0.7318, 0.1984, 0.84], ["Al", 0.113, 0.1394, 0.9422], ["O", 0.1965, 0.2103, 0.5641], ["Al", 0.5255, 0.6932, 0.4298], ["O", 0.5881, 0.6355, 0.8642], ["Al", 0.0144, 0.4016, 0.8684], ["O", 0.303, 0.4197, 0.5942], ["Al", 0.7222, 0.2993, 0.4322], ["Al", 0.2258, 0.7433, 0.7703], ["O", 0.4357, 0.5354, 0.9941], ["O", 0.804, 0.9758, 0.4909], ["O", 0.8458, 0.2008, 0.3815], ["O", 0.4102, 0.7483, 0.3381], ["O", 0.268, 0.6853, 0.9248], ["O", 0.2963, 0.9697, 0.0802], ["O", 0.3922, 0.2982, 0.4097], ["Al", 0.9534, 0.1243, 0.2705], ["Al", 0.2554, 0.993, 0.7515], ["O", 0.5156, 0.2169, 0.695], ["O", 0.9473, 0.1533, 0.6309], ["Al", 0.7827, 0.4558, 0.8839], ["Zn", 0.2114, 0.0769, 0.3208], ["O", 0.641, 0.9748, 0.9348], ["O", 0.7066, 0.2381, 0.0941], ["O", 0.8162, 0.4296, 0.4825], ["Zn", 0.2722, 0.4782, 0.8833], ["Zn", 0.0056, 0.7221, 0.635], ["O", 0.2712, 0.6092, 0.1447], ["Al", 0.0704, 0.516, 0.3626], ["Al", 0.1349, 0.9488, 0.0991], ["Al", 0.3701, 0.5728, 0.6576], ["O", 0.2131, 0.1204, 0.824], ["O", 0.0722, 0.0001, 0.9635], ["O", 0.4671, 0.6038, 0.5406], ["O", 0.661, 0.4455, 0.9909], ["Zn", 0.0103, 0.7131, 0.2767], ["O", 0.4012, 0.7087, 0.7549], ["O", 0.9286, 0.5837, 0.3523], ["Al", 0.5934, 0.8824, 0.0482], ["Al", 0.5113, 0.0742, 0.6388], ["O", 0.1243, 0.4294, 0.4726], ["Al", 0.4162, 0.058, 0.1272], ["Al", 0.9315, 0.9178, 0.4211], ["O", 0.9112, 0.8437, 0.2826], ["O", 0.1756, 0.2412, 0.3285], ["O", 0.2928, 0.369, 0.1205], ["Zn", 0.8907, 0.1475, 0.7921], ["O", 0.5545, 0.9929, 0.1535], ["O", 0.9215, 0.852, 0.0181], ["O", 0.4004, 0.9908, 0.6967], ["O", 0.2612, 0.8817, 0.849], ["O", 0.3789, 0.1004, 0.2721], ["O", 0.3823, 0.5217, 0.3116], ["O", 0.8327, 0.0382, 0.1973], ["O", 0.326, 0.3193, 0.8683], ["O", 0.9983, 0.6392, 0.1114], ["Al", 0.0804, 0.1109, 0.563], ["Al", 0.8647, 0.4885, 0.6273], ["Al", 0.297, 0.648, 0.298], ["O", 0.005, 0.2376, 0.8982], ["Al", 0.4697, 0.1687, 0.3812], ["O", 0.7155, 0.8104, 0.106], ["O", 0.1448, 0.9958, 0.6331], ["O", 0.6131, 0.2101, 0.3377], ["O", 0.2509, 0.7989, 0.6187], ["O", 0.726, 0.2286, 0.5755], ["O", 0.4315, 0.4913, 0.7728], ["O", 0.6506, 0.4096, 0.7744], ["Al", 0.8416, 0.894, 0.1507], ["Al", 0.8368, 0.1264, 0.5178], ["O", 0.154, 0.6476, 0.3597], ["Zn", 0.4141, 0.9147, 0.4081], ["Al", 0.2998, 0.8357, 0.9949], ["Zn", 0.4295, 0.8294, 0.6518], ["Al", 0.169, 0.8805, 0.5257], ["Al", 0.6652, 0.266, 0.7198], ["Zn", 0.4094, 0.3387, 0.6988], ["Zn", 0.6811, 0.1121, 0.2144], ["O", 0.8148, 0.6083, 0.8838], ["O", 0.0762, 0.0265, 0.2167]]}, "run_times": ["r²SCAN and HSE06 on the channel's crystal in our DFT code (8 atoms): 8 s on 16 vCPUs (Intel Xeon).", "melt and quench of the insulator on the channel with PET-MAD, 10 runs (300 atoms): 1,037 to 1,788 s each on 16 vCPUs (AMD EPYC, Intel Xeon).", "r²SCAN relaxation of the stack in our DFT code, 10 runs (396 atoms): 313 to 825 s each on 16 vCPUs (Intel Xeon).", "melt, quench and vibrations of the glass with PET-MAD, on its energy's gradient, 6 runs (127 atoms): 3,914 to 4,303 s each on 4 vCPUs (AMD EPYC).", "r²SCAN relaxation of the glass in our DFT code, 6 runs (127 atoms): 109 to 263 s each on 16 vCPUs (AMD EPYC, Intel Xeon).", "levels of the glass in our DFT code, once with HSE06 and twice with dielectric-dependent PBE0, 6 runs (127 atoms): 219 to 488 s each on 16 vCPUs (AMD EPYC, Intel Xeon)."]}